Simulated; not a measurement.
{"formula": "TaGa2", "space_group": "Cmcm", "property": "orbital make-up of the electronic states", "method": {"name": "r²SCAN, with Löwdin's projections of the states", "program": "our DFT code", "known_error": "In our tests on 61 crystals, our DFT code and VASP agreed within 0.05 eV on a centre and 1 point on a share nine times in ten, but another choice of orbitals often changes a share by 10 to 60% of itself, and typically moves a centre by 0.1 eV, or by 0.3 for an early metal's d and 0.7 for a metal's p."}, "notes": ["Our DFT code projects the states on free atoms' orbitals, made orthogonal by Löwdin's method, and our own script averages over energy, so counts and shares are approximate.", "A shell's centre is the mean energy of the middle 80% of its filled states, over all its element's atoms, and its marks are the means around their 10% and 90% points. Its count includes its share of the bonds, so a formally empty shell has one too.", "Energies are from the Fermi level, and states are counted down to −17 eV. A shell may have gaps between its marks, so its centre is a mean and needn't be a level. Weight in a distant band can pull a mark far out, and the centre too.", "Densities of states are of both spins, and are converged to about 5%, except beside narrow peaks and in dips. Those at the Fermi level are averaged over about 0.1 eV, so beside a steep edge they take in its tail.", "The rest of the states lies in shells that aren't named, such as most elements' outer s, or in no orbital, as between the atoms. Most metals' empty p shells aren't projected on, so their neighbours' counts and shares take in part of that weight.", "These states are calculated without spin–orbit coupling, which would split Ta 5d."], "structure": {"cell": {"a": 3.802, "b": 13.592, "c": 3.718}, "sites": [["Ta", "4c", 0, 0.0908, 0.25], ["Ga", "4c", 0, 0.4315, 0.25], ["Ga", "4c", 0, 0.7522, 0.25]], "relaxed_in": "r²SCAN", "starting_structure": "a calculated one from the Alexandria database"}, "values": {"filled_shells": {"Ta 5d": {"electrons_per_atom": 4.2, "centre_eV": -2.36, "lower_mark_eV": -6.2, "upper_mark_eV": -0.6}, "Ga 4s": {"electrons_per_atom": 1.0, "centre_eV": -6.75, "lower_mark_eV": -10.2, "upper_mark_eV": -2.6}, "Ga 4p": {"electrons_per_atom": 2.1, "centre_eV": -3.77, "lower_mark_eV": -8.7, "upper_mark_eV": -1.0}}, "states_at_the_fermi_level_per_eV_per_atom": 0.32, "mean_states_per_eV_per_atom_in_ranges_from_the_fermi_level": {"−1.5 to 0 eV": 0.52, "−0.3 to 0 eV": 0.31, "0 to 0.3 eV": 0.31, "0 to 1.5 eV": 0.29}, "shares_at_the_fermi_level_percent": {"Ta 5d": 69, "Ga 4p": 23, "Ga 4s": 4, "the rest": 3}, "states_at_the_fermi_level_per_eV_per_atom_of_its_element": {"Ta 5d": 0.66, "Ga 4s": 0.021, "Ga 4p": 0.11}}, "ground_state": {"method": "r²SCAN", "program": "our DFT code", "energy_above_hull_meV_per_atom": 23, "magnetic_order": "none"}, "notes_on_the_results": {"notes": ["Within 1.5 eV of the Fermi level the density of states, per eV and atom and averaged over about 0.1 eV, is highest (0.82) at the lower end of that range. Within 1.5 eV of the Fermi level it is lowest (0.21) at +1.00 eV."]}, "run_times": {"this_property": ["Our DFT code, r²SCAN single point with density of states (6 atoms, 10×10×10 k-mesh, 18×18×18 k-mesh for the density of states): 33 s on 16 vCPUs (AMD EPYC)."]}}